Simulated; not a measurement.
{"formula": "YTiO3", "space_group": "Pnma", "property": "the elastic constants, and the bulk, shear and Young's moduli, in HSE06+D3", "method": {"name": "small strains in HSE06, starting from the crystal as relaxed in HSE06+D3", "program": "dft", "run_in": "HSE06+D3", "as_run": ["The DFT code strained the relaxed crystal in HSE06+D3. Its stresses aren't corrected for its coarse k-mesh, since we make no such correction for a magnetic insulator."], "in_general": "The crystal is relaxed in HSE06, with D3 dispersion if its ground state is in HSE06+D3 or has layers, chains or molecules, and strained slightly along each independent direction, in its magnetic order. Each cell's atoms are relaxed on a coarse k-mesh, and r²SCAN's change of stress on a fine one corrects for that, except in magnetic, correlated or nearly gapless insulators. The moduli are Hill's means at 0 K. The DFT code relaxes the crystal and each strained cell's atoms, and gives the stresses. Our own scripts combine them and fit the constants."}, "notes": ["The DFT code strained the relaxed crystal in HSE06+D3. Its stresses aren't corrected for its coarse k-mesh, since we make no such correction for a magnetic insulator."], "structure": {"cell": {"a": 5.674, "b": 7.503, "c": 5.259}, "sites": [["Y", "4c", 0.0756, 0.25, 0.4754], ["Ti", "4a", 0, 0, 0], ["O", "4c", 0.4563, 0.25, 0.6238], ["O", "8d", 0.1902, 0.5577, 0.6889]], "relaxed_in": "HSE06+D3", "starting_structure": "a measured one from the Crystallography Open Database"}, "values": {"bulk_modulus_in_HSE06+D3_in_GPa": 203, "shear_modulus_in_HSE06+D3_in_GPa": 83, "Young's_modulus_in_HSE06+D3_in_GPa": 218}, "notes_on_the_results": {"notes": ["Elastic constants in GPa (atoms relaxed under strains of about 1%, x along a and y in the plane of a and b): C₁₁ = 331, C₁₂ = 169, C₁₃ = 177, C₂₂ = 298, C₂₃ = 115, C₃₃ = 300, C₄₄ = 77.8, C₅₅ = 85.1, C₆₆ = 100.", "A polycrystal, by Hill's mean: bulk modulus 203 GPa, shear modulus 82.6 GPa, Young's modulus 218 GPa, Poisson's ratio 0.32."]}, "run_times": {"this_calculation": ["HSE06+D3 relaxation in a fixed cell for the elastic constants, 7 runs (20 atoms, 32 k-points, spin-polarised): from 6.2 min (4 steps) to 35 min (6 steps) on 16 vCPUs, summing to 2.2 h."]}}